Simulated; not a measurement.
{"formula": "Zr2FePdBi2", "space_group": "I-42d", "property": "lattice thermal conductivity", "of": {"temperature_K": 300}, "method": {"name": "the phonons' Boltzmann equation with three-phonon, four-phonon and isotope scattering, and wave-like tunnelling between branches, on forces from r²SCAN", "program": "The DFT code, phono3py 4.13 and FourPhonon 1.3, with our own scripts for the force constants", "known_error": "In our test of r²SCAN near 300 K on 44 crystals that are bonded in three dimensions, it lay typically 13% above single crystals' measured values and 50% above polycrystals', and one in ten was off by a factor of 2."}, "notes": ["The crystal is taken as perfectly ordered, and any mixing of its elements on one kind of site, as in a solid solution, would usually lower the conductivity, and greatly if their masses differ widely.", "The conductivity is a mean over directions, for the perfect lattice as it is at 0 K, whether or not that survives to this temperature.", "The force constants were fitted to the forces in 118 randomly displaced supercells, with Born charges found by perturbation theory with r²SCAN.", "The strongest bonds set the cubic forces' share, which says little of a loosely held atom.", "The carriers' medians are weighted by the heat that each mode carries, and that of the free path needn't be the product of the other two. These medians follow whichever modes still carry the heat, so more scattering can raise them.", "Branches are counted from the lowest at each wavevector.", "The phonons' mesh has 810 wavevectors, and a listed mode's share of the heat is that of all its equivalent wavevectors together. The modes nearest Γ also stand for the longer waves that the mesh misses, so their shares, and those of the lowest frequencies, depend on the mesh.", "Tunnelling between branches is in the conductivity, and is left out of the shares of the heat and of the medians.", "Wavevectors q are in the reciprocal axes of the conventional cell.", "The vibrations are calculated without spin–orbit coupling, which can shift them with such heavy atoms.", "The remaining notes are on the crystal's structure and ground state.", "r²SCAN puts the magnetic metals Cr, Fe and Co too low in energy beside many of their compounds, so one that has been made can seem unstable, most of all where that element is among its competing phases."], "caution": "The crystal's structure or ground state is in some doubt; see the notes after the results.", "values": {"conductivity_W_per_m_K": 6.5, "conductivity_by_axis_W_per_m_K": {"a": 6.5, "b": 6.5, "c": 6.4}, "isotopically_pure_conductivity_W_per_m_K": 6.5, "conductivity_in_100_nm_grains_W_per_m_K": 3.8, "conductivity_by_axis_within_one_100_nm_grain_W_per_m_K": {"a": 3.8, "b": 3.8, "c": 3.7}, "frequency_below_which_heat_is_carried_in_100_nm_grains_cm-1": {"50%": 59, "90%": 110}, "percent_of_heat_by_the_lowest_three_branches_in_100_nm_grains": 66, "lattice_thermal_diffusivity_mm2_per_s": 3.5, "isochoric_heat_capacity_MJ_per_m3_K": 1.86, "heat_carriers": {"median_free_path_nm": 63, "median_speed_km_per_s": 2.2, "median_lifetime_ps": 23, "percent_of_heat_capacity_that_carries_half_the_heat": 1.1}, "frequency_below_which_heat_is_carried_cm-1": {"50%": 47, "90%": 99}, "percent_of_heat_by_frequency_cm-1": {"0 to 20": 10, "20 to 40": 30, "40 to 60": 29, "60 to 80": 14, "80 to 100": 8, "100 to 120": 3, "120 to 140": 0, "140 to 160": 1, "over 160": 4}, "percent_of_heat_by_branch": {"1": 25, "2": 26, "3": 27, "4": 3, "5": 3, "6": 1, "7 to 36": 15}, "modes_that_carry_the_most_heat": [{"branch": 3, "at": "q = (1/9, 0, 0)", "equivalent_wavevectors": 4, "frequency_cm-1": 26, "speed_km_per_s": 4.5, "lifetime_ps": 93, "percent_of_heat": 4.6}, {"branch": 3, "at": "q = (1/9, 0, 1/5)", "equivalent_wavevectors": 8, "frequency_cm-1": 34, "speed_km_per_s": 4.2, "lifetime_ps": 60, "percent_of_heat": 4.3}, {"branch": 3, "at": "q = (1/9, 1/9, 1/5)", "equivalent_wavevectors": 8, "frequency_cm-1": 42, "speed_km_per_s": 4.1, "lifetime_ps": 48, "percent_of_heat": 3.0}, {"branch": 1, "at": "q = (1/9, 0, 1/5)", "equivalent_wavevectors": 8, "frequency_cm-1": 17, "speed_km_per_s": 2.2, "lifetime_ps": 110, "percent_of_heat": 2.2}, {"branch": 2, "at": "q = (1/9, 0, 0)", "equivalent_wavevectors": 4, "frequency_cm-1": 13, "speed_km_per_s": 2.2, "lifetime_ps": 170, "percent_of_heat": 2.1}, {"branch": 3, "at": "q = (2/9, 1/9, 1/5)", "equivalent_wavevectors": 16, "frequency_cm-1": 59, "speed_km_per_s": 3.8, "lifetime_ps": 21, "percent_of_heat": 1.8}, {"branch": 1, "at": "q = (1/9, 0, 0)", "equivalent_wavevectors": 4, "frequency_cm-1": 12, "speed_km_per_s": 2.0, "lifetime_ps": 180, "percent_of_heat": 1.8}, {"branch": 2, "at": "q = (1/9, 0, 1/5)", "equivalent_wavevectors": 8, "frequency_cm-1": 20, "speed_km_per_s": 2.5, "lifetime_ps": 60, "percent_of_heat": 1.6}], "heat_capacity_weighted_anharmonic_linewidth_percent_of_frequency": 0.71, "cubic_forces_at_classical_thermal_displacements_percent_of_harmonic": 13, "four_phonon_percent_of_heat_carrying_phonons_scattering": 3, "tunnelling_percent_of_conductivity": 3}, "structure": {"cell": {"a": 6.357, "c": 12.594}, "sites": [["Zr", "8d", 0.2371, 0.25, 0.125], ["Fe", "4a", 0, 0, 0], ["Pd", "4b", 0, 0, 0.5], ["Bi", "8d", 0.7626, 0.25, 0.125]], "relaxed_in": "r²SCAN", "starting_structure": "a calculated one from the Open Quantum Materials Database"}, "ground_state": {"method": "r²SCAN", "program": "dft", "energy_above_hull_meV_per_atom": 48, "magnetic_order": "none"}, "notes_on_the_results": {"notes": ["The conductivity would be 3% higher without four-phonon scattering, and unchanged in the relaxation-time approximation.", "Our own correction for the longest sound waves, which phono3py's mesh samples poorly, gives 11% of the conductivity.", "The grains' walls are taken to scatter every phonon. The conductivity in grains includes 0.17 W/(m K) of tunnelling, which was calculated again with the walls' scattering added to the modes' widths. The values by axis within one grain include tunnelling.", "By the fitted force constants, the lowest optical mode at Γ is 74 cm⁻¹, moving the atoms mostly perpendicular to c, with 71% of its kinetic energy on Bi and 21% on Zr; and the lowest mode of the waves that double the cell, at the zone-boundary point q = (0, 0, 1), is 46 cm⁻¹, moving the atoms mostly perpendicular to c, with 60% of its kinetic energy on Bi and 24% on Zr. A mode can be low because its atoms are heavy, so these shares needn't show which atom is held most loosely.", "A separate calculation of its harmonic spectrum, by frozen waves, found no imaginary mode at its own wavevectors.", "The remaining notes are on the crystal's structure and ground state.", "Spin–orbit coupling narrows the gap in r²SCAN little, if at all. In our tests on such compounds of Pb, Bi or Po, that gap was typically 20 to 30% narrower than HSE06's, which may itself be too wide."]}, "run_times": {"this_property": ["Drawing of randomly displaced supercells: 2 s on 4 vCPUs (AMD EPYC).", "r²SCAN single point, 112 runs: from 14 s (36 atoms, 12 k-points) to 57 s (60 atoms, 16 k-points) on 16 vCPUs (AMD EPYC), summing to 47 min.", "r²SCAN single point, 10 runs (36 atoms, 9 k-points): 35 to 48 s each on 4 vCPUs (AMD EPYC), summing to 7.3 min.", "r²SCAN DFPT permittivity and Born charges with their ground state (12 atoms, 5×5×5 k-mesh, further k-points of its own for the field's response): 29 s on 16 vCPUs (AMD EPYC).", "phono3py and FourPhonon, phonon Boltzmann transport with three-phonon scattering and randomly sampled four-phonon processes, after a fit of force constants to given forces (12 atoms, 810 three-phonon q-points): 6.2 min on 16 vCPUs (AMD EPYC).", "Together these used 15 vCPU-hours."]}}